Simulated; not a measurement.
{"formula": "Mg4Pd2Ga3", "space_group": "C2/m", "property": "electric field gradients and quadrupole couplings", "method": {"name": "r²SCAN", "program": "our DFT code", "known_error": "In our tests on 74 crystals, 83 quadrupole couplings of various elements lay typically 10% from the measured ones, and within 25% four times in five, though small ones can be far off."}, "notes": ["The gradients are for atoms at rest. Vzz is the tensor's principal value of largest size. A coupling is the size of eQVzz/h, for the isotope's tabulated quadrupole moment Q (Stone, IAEA, INDC(NDS)-0833, 2021). A site's number counts its element's sites in the structure's order.", "The gradient at Pd is what is left of large parts that cancel. In our repeats of gradients over 0.3 × 10²¹ V/m² that passed our other checks, our DFT code's and VASP's sizes differed by over a quarter at 3 of 36 sites of Pd and 12 of 55 of Pt."], "caution": "Some of these results are doubtful; see the notes after them.", "values": {"sites": {"Mg1": {"Vzz_1e21_V_per_m2": -0.86, "asymmetry": 0.76, "isotope": "25Mg", "quadrupole_coupling_size_MHz": 4.13, "highest_NQR_line_MHz": 1.14}, "Mg2": {"Vzz_1e21_V_per_m2": -1.54, "asymmetry": 0.09, "isotope": "25Mg", "quadrupole_coupling_size_MHz": 7.42, "highest_NQR_line_MHz": 2.22}, "Pd": {"Vzz_1e21_V_per_m2": 4.37, "asymmetry": 0.32, "isotope": "105Pd", "quadrupole_coupling_size_MHz": 69.7, "highest_NQR_line_MHz": 20.5}, "Ga1": {"Vzz_1e21_V_per_m2": 12.0, "asymmetry": 0.96, "Vzz_axis": "at 86° to its shortest bond (to Pd)", "isotope": "69Ga", "quadrupole_coupling_size_MHz": 49.7, "highest_NQR_line_MHz": 28.4}, "Ga2": {"Vzz_1e21_V_per_m2": 10.4, "asymmetry": 0.5, "Vzz_axis": "at 79° to its shortest bond (to Pd)", "isotope": "69Ga", "quadrupole_coupling_size_MHz": 42.9, "highest_NQR_line_MHz": 22.3}}}, "structure": {"cell": {"a": 13.689, "b": 4.288, "c": 5.52, "beta": 98.71}, "sites": [["Mg", "4i", 0.2154, 0, 0.1874], ["Mg", "4i", 0.4113, 0, 0.6237], ["Pd", "4i", 0.4053, 0, 0.1065], ["Ga", "2a", 0, 0, 0], ["Ga", "4i", 0.1454, 0, 0.6745]], "relaxed_in": "r²SCAN", "starting_structure": "a calculated one from the Alexandria database"}, "ground_state": {"method": "r²SCAN", "program": "our DFT code", "energy_above_hull_meV_per_atom": 21, "magnetic_order": "none"}, "notes_on_the_results": {"notes": ["By Löwdin's projections, Ga1's p orbital along the axis of Vzz holds 0.77 electrons, and the two across it 0.94 each on average; Ga2's p orbital along the axis of Vzz holds 0.89 electrons, and the two across it 1.10 each on average. These counts move charge from anions to cations, so they compare only between sites with like neighbours, and to about 0.03 electron. In our tests such counts followed large changes of a gradient, but not always those of about 10%.", "At Mg1, Mg2 and Pd, a coarser mesh of k-points may change the gradient by up to a quarter, or by 0.04 × 10²¹ V/m² where it is small.", "Where the asymmetry is near 1, Vzz's sign and axis say little."]}, "run_times": {"this_property": ["Our DFT code, r²SCAN single point with electric field gradients, 2 runs (9 atoms): 24 s (1,200 k-points) and 31 s (2,880 k-points) on 16 vCPUs (AMD EPYC).", "Our DFT code, r²SCAN single point (9 atoms, 576 k-points): 14 s on 16 vCPUs (AMD EPYC).", "Together these used 18 vCPU-minutes."]}}